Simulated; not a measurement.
{"formula": "BaAl2Sb2O7", "space_group": "R32", "property": "Mössbauer parameters", "of": {"nucleus": "121Sb"}, "method": {"name": "r²SCAN", "program": "dft", "known_error": "In our tests its isomer shifts missed 16 measured ones by 0.5 mm/s on average, and its quadrupole couplings missed 83 measured ones of various elements, three of them Sb's, by 10% in the median."}, "notes": ["The parameters are for atoms at rest. The coupling is eQVzz, for a tabulated quadrupole moment Q of −543 mb (Stone, IAEA, INDC(NDS)-0833, 2021).", "The isomer shift is against InSb, from the density at the nucleus by a straight line that is fitted to measured shifts. In our tests that line put InSb itself at +0.47 mm/s, and not at zero. How well it ranks similar crystals hasn't been tested.", "Spin–orbit coupling is left out, which can move the gradients at and beside Sb. In our tests it moved some heavy elements' by next to nothing, and Bi's in Bi₂Se₃ by over half.", "The remaining notes are on the crystal's structure and ground state.", "The gap in r²SCAN is typically 20 to 30% too narrow, by our tests."], "values": {"sites": {"Sb": {"isomer_shift_mm_per_s": -1.59, "quadrupole_coupling_mm_per_s": 15.14, "Vzz_1e21_V_per_m2": -34.5, "asymmetry": 0, "Vzz_axis": "along c"}}}, "structure": {"cell": {"a": 5.46, "c": 24.023}, "sites": [["Ba", "3a", 0, 0, 0], ["Al", "6c", 0, 0, 0.4286], ["Sb", "6c", 0, 0, 0.2205], ["O", "3b", 0, 0, 0.5], ["O", "18f", -0.0001, 0.5901, 0.0691]], "relaxed_in": "r²SCAN", "starting_structure": "a calculated one from the Materials Project"}, "ground_state": {"method": "r²SCAN", "program": "dft", "energy_above_hull_meV_per_atom": 1, "magnetic_order": "none"}, "notes_on_the_results": {"notes": ["By Löwdin's projections, Sb's valence shell holds 1.57 s and 1.95 p electrons, of which the p orbital along the axis of Vzz holds 0.90 electrons, and the two across it 0.53 each on average. These counts move charge from anions to cations, so they compare only between sites with like neighbours, and to about 0.03 electron. They can explain a change of tens of percent in a gradient, but no smaller one. In a few test crystals an s electron was worth about −19 mm/s of shift, and a p electron +1."]}, "run_times": {"this_property": ["r²SCAN single point with electric field gradients (12 atoms, 196 k-points): 19 s on 4 vCPUs (Intel Xeon).", "r²SCAN single point (12 atoms, 196 k-points): 22 s on 4 vCPUs (AMD EPYC).", "Together these used 2.7 vCPU-minutes."]}}